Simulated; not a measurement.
{"formula": "ZrO2", "space_group": "Pbca", "property": "point defect", "of": {"defect": "interstitial Zr"}, "method": {"name": "r²SCAN supercell at one k-point, searched from several starting structures in PBEsol, relaxed in VASP, given its energies by single points in our DFT code, corrected for its size, and set against HSE06's band edges", "program": "VASP 6.6.1 for the supercells' structures, with our DFT code for their energies, our DFT code for the band edges and the permittivity, and pydefect 0.10.1 for the correction", "known_error": "This sort of defect wasn't checked systematically, but donors' levels deeper than 0.1 eV were 0.4 eV from measured ones on average, and anion vacancies' 0.6 eV; formation energies were 0.5 eV off for Schottky and Frenkel pairs, nearly all in halides, and a like calculation of neutral oxygen vacancies was 0.8 eV off. All those tests but the oxygen vacancies' had VASP's energies for the supercells, and not our DFT code's. The cells weren't relaxed again in our DFT code, which would usually change the energies only slightly. A capture's relaxation and emission peak are more sensitive to that."}, "notes": ["Charges from +5 to 0 were calculated, in a supercell of 96 atoms whose images lie 10.5 Å apart. There, at one mean-value k-point, away from Γ, VASP relaxed 17 defect structures with PBEsol, and then, with r²SCAN, the best at each charge that the defect held. A relaxation stops, often at its first step in the second functional, once it is predicted to gain under 4 meV more in the first or 8 meV in the second, and that gain is counted. One that runs out of steps may have up to 50 meV left. The size correction (after Kumagai and Oba) uses a static permittivity of 22 to 28 by axis.", "The remaining notes are on the crystal's structure and ground state.", "The gap in r²SCAN is typically 20 to 30% too narrow, by our tests."], "caution": "Some of these results are doubtful; see the notes after them.", "values": {"host_band_gap_eV": 5.38, "stable_charges": [5, 4, 3, 2, 1, 0], "further_charges_may_be_stable": true, "transition_levels": [{"charges": "+5/+4", "above_valence_band_eV": 0.59, "below_conduction_band_eV": 4.79}, {"charges": "+4/+3", "above_valence_band_eV": 3.48, "below_conduction_band_eV": 1.9}, {"charges": "+3/+2", "above_valence_band_eV": 3.73, "below_conduction_band_eV": 1.65}, {"charges": "+2/+1", "above_valence_band_eV": 3.81, "below_conduction_band_eV": 1.57}, {"charges": "+1/0", "above_valence_band_eV": 3.94, "below_conduction_band_eV": 1.44}], "formation_energy_with_fermi_level_at_valence_band_top_eV": {"+5": -10.11, "+4": -9.52, "+3": -6.03, "+2": -2.31, "+1": 1.5, "0": 5.44}, "formation_energy_with_fermi_level_in_mid_gap_eV": 1.24, "growth_for_these_energies": {"favours_the_defect": "most", "chemical_potentials_from_elements_at_0_K_eV": {"Zr": -0.43}, "in_equilibrium_with": ["solid ZrO (structure by analogy)"]}, "opposite_growth": {"chemical_potentials_from_elements_at_0_K_eV": {"Zr": -8.98}, "in_equilibrium_with": ["O₂ gas at 1000 K and 1 bar"], "adds_to_formation_energy_eV": 8.55}, "unpaired_electrons": {"+5": 1, "+4": 0, "+3": 1, "+2": 2, "+1": 1, "0": 0}, "capture_of_a_carrier": {"charge_before": 3, "captures": "hole", "zero_phonon_line_eV": 3.48, "relaxation_energy_eV": 0.81, "mean_phonon_energy_meV": 69, "huang_rhys_factor": null, "classical_barrier_to_nonradiative_capture_eV": null, "emission_peak_if_radiative_eV": 2.67, "emission_width_at_300_K_eV": 0.6}}, "structure": {"cell": {"a": 5.099, "b": 10.092, "c": 5.27}, "sites": [["Zr", "8c", 0.247, 0.1156, 0.0342], ["O", "8c", 0.0021, 0.0222, 0.7388], ["O", "8c", 0.1277, 0.7104, 0.3742]], "relaxed_in": "r²SCAN", "starting_structure": "a calculated one from the Materials Project"}, "ground_state": {"method": "r²SCAN", "program": "our DFT code", "energy_above_hull_meV_per_atom": 13, "magnetic_order": "none"}, "notes_on_the_results": {"notes": ["Aligned by the mean electrostatic potential, HSE06's valence-band top lies 0.73 eV below r²SCAN's, and its conduction-band bottom 0.37 eV above r²SCAN's, whose gap is 4.27 eV with the supercell's settings. Unless it is said below, a deep level stays put while those edges move, so its depth changes by that edge's shift.", "The formation energies and levels are from single points in our DFT code with r²SCAN, at the same k-point, on the structures that VASP relaxed: the perfect cell's and the defect's at charges of +5, +4, +3, +2, +1 and 0. The elements' energies are our DFT code's too, as the chemical potentials are. The structures, the spins, the orbitals that decide which states count and the relaxation that follows a capture are VASP's. So are r²SCAN's own gap and band edges above, and the energy by which the perfect crystal traps a carrier, which therefore compares only roughly with the energies here.", "At a charge of +4, it has 7 O at 1.99 to 2.41 Å, and 3 Zr atoms have moved 0.6 to 0.8 Å away from it. At a charge of +3, with one unpaired electron and 72% of the atoms' spin on two Zr, it has 7 O at 2.03 to 2.37 Å. At a charge of +5, with one unpaired electron and 74% of the atoms' spin on two O, it has 8 O at 1.98 to 2.39 Å, and 2 O atoms have moved 0.8 to 1.0 Å off their sites. At a charge of +2, with two unpaired electrons and 40% of the atoms' spin on one Zr, it has 7 O at 2.06 to 2.38 Å. At a charge of +1, with one unpaired electron and 41% of the atoms' spin on one Zr, it has 7 O at 2.10 to 2.39 Å, and one O atom has moved 0.8 Å away from it.", "From its element at 0 K, whatever else that would form, it costs 0.44 eV less.", "At a charge of +3 the defect can capture a hole from the valence-band top, which frees 3.48 eV. The atoms then move, by 1.8 amu^½ Å in mass-weighted distance, and give 0.81 eV to phonons, so the emission peaks at 2.67 eV. Of that relaxation, 0.33 eV is the correction for the cell's size, mostly for the ions' polarisation beyond it. The motion and its forces are only those within the cell. By the forces that set off that motion, the phonons' mean energy is 69 meV. That makes the band 0.56 eV wide at half its height in the cold, and 0.60 eV at 300 K. The classical barrier to capture and the Huang–Rhys factor are too sensitive to the small forces that were left on the initial structure to be given. Any error in HSE06's gap passes into these energies. Stiff modes rule the phonons' mean energy, so a Huang–Rhys factor made from it would be a lower bound. This isn't the light of a transition within Zr's own d or f shells, which wasn't calculated. The hole is taken from its band's edge, though by this method it first traps itself in this crystal, by 0.59 eV, which would lower the zero-phonon line by as much. In our tests in GaN, this method's emission peaks were 0.15 to 0.9 eV too low.", "Where Zr has a partly filled d or f shell, its levels are less sure, since r²SCAN misplaces such a shell. No run was made at a negative charge, since the search stops where PBEsol shows no level of the defect's own for more electrons, so such a state isn't ruled out. At a charge of +5 the correction for the cell's size is 2.9 eV. It takes the charge as a point, and hasn't been tested here at so high a charge, so what rests on that state is less sure than usual.", "O₂ is taken as no richer than at 1000 K and 1 bar, and all else is at 0 K. With the Fermi level less than 2.38 eV above the valence-band top its energy is below zero, so it would form until it had pushed the Fermi level back.", "The size correction reaches 2.9 eV, so the energy at a charge of +5 and +4 is less sure. The level (+5/+4) lies inside r²SCAN's own valence band, and would leave the gap if it moved with that edge to HSE06's. By this method, the last hole at a charge of +5 is bound hardly more deeply, if at all, than one that traps itself in the perfect crystal, which gains 0.59 eV with its self-interaction avoided. So it may belong or pass to the host, and that charge may not be stable. The charges +2 and +1 are stable by 0.06 eV at most, which is within this method's error, so they may not all be stable. Its structure at a charge of 0 isn't described here, and may differ by bonds that are broken or made. Each charge's spin was chosen at a k-point that splits degenerate levels, and in PBEsol unless another came close there, so a higher one may be the true one. Only its likeliest places were calculated, so a lower one may have been missed. Only the nearest neighbours are listed, so longer bonds may be left out. HSE06 often makes so wide a gap too narrow, by a few tenths of an eV or, in the widest, by over 2 eV, so levels may lie further from one edge or both than is given, and one just inside the true gap may be missed. The edges' error also passes into the formation energies of charged states, and of those with a shallow or localised carrier.", "The remaining notes are on the crystal's structure and ground state.", "The crystal lies 13 meV per atom above another structure of this formula, a measured one (COD 2300296) in space group P2_1/c."]}, "run_times": {"this_property": ["Our DFT code, r²SCAN single point (24 atoms, 48 k-points): 15 s on 4 vCPUs (AMD EPYC).", "Our DFT code, HSE06 single point with band energies (24 atoms, 18 k-points, bands at 3 k-points): 66 s on 16 vCPUs (AMD EPYC).", "Our DFT code, r²SCAN single point with band energies (24 atoms, 64 k-points, bands at 4 k-points): 18 s on 4 vCPUs (AMD EPYC).", "Our DFT code, r²SCAN DFPT Γ-point phonons, permittivity and Born charges with their ground state (24 atoms, 48 k-points, further k-points of its own for the field's response): 71 s on 16 vCPUs (AMD EPYC).", "pydefect, finite-size charge corrections, 22 runs: 2 to 3 s each on 4 vCPUs (AMD EPYC), summing to 45 s.", "Our DFT code, r²SCAN single point, 7 runs (1 k-point): from 24 s (97 atoms, charged cell) to 71 s (97 atoms, spin-polarised, charged cell) on 4 vCPUs (Intel Xeon), summing to 5.6 min.", "Its runs, timed or not, include those on the perfect crystal, and any on an element, but not those behind its hull of competing phases."]}}